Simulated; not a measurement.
{"material": "amorphous SiO₂/largely crystalline HfO₂ with an oxide layer of 75% Mg and 25% W", "family": "dipole layers between amorphous silica and largely crystalline hafnia", "design": {"dopant": "Mg", "codopant": "W", "share": 25}, "added_cations_1e14_per_cm2": {"Mg": 5.44, "W": 1.81}, "method": "Learned potentials made this structure. NEP89 quenched the two films, and PET-MAD relaxed them, and then, with every mass set to 25 u, melted the middle of the stack at 5000 K, held it at 3200 K for 4.5 ps, cooled it to 1400 K in 9 ps and then to 100 K, and relaxed it. r²SCAN at 500 eV (PAW, Γ point, dipole correction) then relaxed it for up to 12 steps, towards 0.12 eV/Å. Atoms tagged 0 stayed where the potentials put them, and those tagged 2 moved as one body. The undoped stacks' and crystalline oxides' values were calculated beforehand in the DFT code, with the same PAW files. A threshold shift is the vacuum step of a blank, which is the same stack with a layer of HfO₂, less this stack's.", "check_against_measurements": "This method missed its check: for six elements, differences between mean shifts were 0.32 V off, where 0.25 was allowed and predicting no change gives 0.44. That supports a large change's direction, and not its size. The other quantities are unchecked. No measured shift was compared for W.", "limits": "There is no silicon channel, gate metal or fixed charge, and the layer was put at the interface by hand. The potentials have no explicit long-range electrostatics. PET-MAD's energies favour large dipoles more than r²SCAN's do, so it probably exaggerates differences between layers. The slab's free faces can set its gap. The melt's height is fixed by an assumed volume for each oxide, which the added thickness mostly repeats.", "note": "This is one small glass. Its step scatters from glass to glass by 0.6 to 1.2 V, depending on the layer, so only the mean of many is a prediction. A state's shares are as the DFT code divides it among the atoms, and another division would give other shares.", "zero_of_the_shifts": "The blank only adds HfO₂ to HfO₂, which should shift nothing, yet its vacuum step lies 0.26 ± 0.05 V from that of the stack with no layer, for an unknown cause. So the zero of these shifts is unsure by about that much, and those from the blank were mostly more negative than the measured ones. This layer's mean shift is negative from the blank and positive from the stack with no layer, so the calculation doesn't show which way it moves a threshold.", "threshold_shift_of_all_cells_V": {"mean": -0.252, "standard_error": 0.067, "cells": 127, "mean_from_the_stack_with_no_layer": 0.016}, "r2SCAN": {"vacuum_step_hafnia_less_silica_eV": -1.395, "slab_gap_eV": 3.33, "highest_filled_state_shares": {"O": 0.95, "Si": 0.03, "Hf": 0.0, "W": 0.0, "Mg": 0.02}, "lowest_empty_state_shares": {"O": 0.38, "Si": 0.01, "Hf": 0.09, "W": 0.53, "Mg": 0.0}, "threshold_shift_V": -0.175, "largest_force_left_eV_per_angstrom": 0.07, "dopants": {"Mg": {"effective_coordination_number": 4.1, "oxygen_bond_angstrom": 2.036, "share_of_its_oxygens_on_Si": 0.57, "share_of_its_oxygens_on_Hf": 0.38}, "W": {"effective_coordination_number": 4.18, "oxygen_bond_angstrom": 1.813, "share_of_its_oxygens_on_Si": 0.11, "share_of_its_oxygens_on_Hf": 0.67}}, "Si_O_Si_bridges": 41, "oxygens_on_one_Si": 14, "O_O_bonds": 0}, "structure_from_the_learned_potentials": {"cell_angstrom": [10.5, 10.5, 29.0], "elements": "O Si Si O O Si Si O O Si O O O O O O Si Si O O O O O Si O O O O O Si O O Si Si Si O O O O O Si O Si O O Si O Si O O O O O O Si Si Si O Si O Si O O O O O Si Si Si O O O O O O O Hf O O Hf Hf O Hf O Hf O O Hf O O O Hf O O Hf O Hf O O Hf O O O O Hf O O O Hf Hf O O O Hf O Hf O Hf O O O Hf O Hf O Hf O O O Hf O O Hf O O Hf O Hf O O O Hf O O O W O W O Mg Mg O O O Mg O O Mg O O O Mg O Mg", "tags": "01110110100100100000110011110000010110001101001101000110001101001101100012212112121121211212222111121122221221122221211121122112121112212211212211111111111111111111", "positions_angstrom": [[3.617, 1.126, 7.498], [1.281, 7.61, 11.362], [8.05, 0.452, 11.983], [8.503, 1.075, 10.482], [2.63, 7.328, 5.671], [3.785, 5.986, 11.886], [1.58, 1.316, 10.918], [6.095, 4.151, 5.908], [4.134, 5.864, 13.481], [1.507, 3.139, 6.294], [9.418, 0.23, 6.125], [1.729, 8.316, 9.978], [2.141, 4.634, 6.055], [0.182, 6.115, 6.117], [6.0, 2.861, 10.284], [10.441, 2.784, 5.962], [6.279, 2.517, 6.098], [1.749, 6.162, 6.447], [7.219, 9.412, 6.977], [8.988, 1.961, 8.048], [2.71, 7.224, 12.042], [9.322, 0.868, 12.884], [2.459, 2.173, 5.397], [8.832, 9.543, 7.078], [3.125, 4.803, 11.12], [4.295, 9.241, 10.631], [10.107, 4.346, 15.606], [8.283, 6.575, 11.117], [9.32, 8.074, 6.681], [2.61, 7.685, 8.767], [4.846, 8.746, 6.438], [6.202, 2.205, 7.697], [6.778, 5.261, 6.899], [0.455, 8.046, 14.114], [9.443, 6.507, 7.053], [0.46, 0.917, 9.804], [7.106, 1.754, 12.31], [1.699, 2.822, 7.889], [9.465, 6.393, 8.685], [7.808, 2.2, 5.647], [9.155, 5.579, 15.031], [5.206, 6.82, 11.306], [3.26, 8.761, 6.214], [0.48, 6.264, 10.899], [5.09, 1.649, 5.382], [9.194, 1.832, 6.423], [2.84, 1.786, 10.011], [3.852, 10.231, 11.892], [9.324, 9.931, 8.576], [9.655, 4.259, 10.548], [3.969, 6.852, 9.08], [2.619, 8.9, 7.692], [6.53, 4.688, 8.398], [0.436, 8.383, 12.492], [5.712, 2.371, 11.802], [3.077, 2.262, 8.525], [6.088, 8.315, 7.344], [6.265, 6.781, 6.854], [9.414, 5.864, 10.281], [0.962, 2.571, 11.718], [3.602, 1.123, 5.867], [2.25, 0.103, 11.768], [8.343, 5.433, 6.554], [1.749, 6.509, 8.055], [7.478, 9.497, 12.188], [10.094, 6.634, 14.218], [5.746, 3.326, 8.775], [9.467, 0.888, 9.203], [4.906, 7.852, 10.05], [5.972, 8.356, 8.977], [3.092, 10.142, 5.364], [4.138, 3.494, 8.625], [2.038, 3.073, 15.568], [0.372, 7.916, 21.612], [0.421, 9.668, 23.567], [8.948, 8.06, 19.084], [1.786, 9.666, 22.092], [6.94, 1.106, 14.817], [9.839, 1.585, 15.633], [7.035, 2.659, 22.111], [0.403, 7.903, 19.447], [5.624, 0.914, 21.622], [5.866, 4.38, 19.408], [4.488, 1.449, 16.11], [9.627, 4.41, 23.203], [1.787, 6.349, 19.89], [8.479, 9.664, 23.632], [8.192, 6.215, 18.25], [5.066, 4.261, 15.763], [8.147, 4.409, 21.824], [6.964, 6.182, 20.005], [7.035, 6.16, 22.11], [3.222, 9.664, 23.627], [8.481, 6.163, 23.632], [1.786, 2.665, 22.089], [3.952, 8.441, 18.717], [5.573, 7.79, 19.496], [10.02, 5.779, 18.898], [7.973, 4.875, 14.179], [7.038, 9.661, 22.106], [1.468, 9.543, 20.01], [4.593, 5.974, 19.025], [5.665, 2.659, 23.583], [5.62, 4.409, 21.624], [1.785, 6.166, 22.092], [2.901, 7.916, 21.808], [1.452, 1.145, 17.185], [8.15, 7.911, 21.819], [9.625, 7.912, 23.202], [1.029, 4.507, 19.292], [4.658, 2.973, 18.509], [5.621, 7.905, 21.624], [8.48, 2.659, 23.636], [9.627, 0.913, 23.201], [5.666, 6.158, 23.583], [3.066, 6.864, 17.89], [0.37, 4.415, 21.611], [5.382, 1.104, 19.5], [1.323, 8.021, 17.663], [6.252, 7.063, 14.117], [0.422, 2.665, 23.568], [3.725, 3.322, 16.756], [3.517, 0.682, 19.161], [4.368, 4.413, 23.204], [5.665, 9.662, 23.573], [8.088, 9.677, 18.226], [10.475, 3.22, 18.008], [2.904, 0.914, 21.806], [9.958, 10.312, 18.272], [4.369, 7.912, 23.204], [6.78, 7.83, 17.85], [6.624, 9.733, 19.857], [1.548, 0.859, 19.164], [2.9, 4.418, 21.808], [0.421, 6.163, 23.569], [5.943, 4.955, 14.159], [0.375, 0.919, 21.61], [4.37, 0.912, 23.203], [8.442, 6.47, 16.217], [1.674, 2.701, 19.973], [8.152, 0.912, 21.816], [3.953, 7.774, 14.393], [3.223, 2.665, 23.619], [3.223, 6.166, 23.624], [4.016, 6.956, 16.211], [0.41, 2.784, 16.316], [7.192, 4.554, 18.006], [5.919, 0.366, 15.998], [1.977, 7.867, 14.624], [1.252, 4.359, 10.922], [7.168, 7.586, 12.287], [4.647, 1.152, 11.891], [10.309, 9.236, 14.996], [5.475, 3.66, 12.748], [0.644, 9.717, 16.716], [4.127, 9.399, 13.225], [2.418, 4.712, 17.785], [8.914, 0.141, 14.682], [6.678, 2.595, 20.047], [5.267, 9.238, 15.572], [7.811, 9.648, 16.213], [6.895, 7.871, 15.83], [6.484, 0.679, 17.778], [9.466, 2.635, 11.742]]}, "structure_after_r2SCAN": {"cell_angstrom": [10.5, 10.5, 29.0], "elements": "O Si Si O O Si Si O O Si O O O O O O Si Si O O O O O Si O O O O O Si O O Si Si Si O O O O O Si O Si O O Si O Si O O O O O O Si Si Si O Si O Si O O O O O Si Si Si O O O O O O O Hf O O Hf Hf O Hf O Hf O O Hf O O O Hf O O Hf O Hf O O Hf O O O O Hf O O O Hf Hf O O O Hf O Hf O Hf O O O Hf O Hf O Hf O O O Hf O O Hf O O Hf O Hf O O O Hf O O O W O W O Mg Mg O O O Mg O O Mg O O O Mg O Mg", "tags": "01110110100100100000110011110000010110001101001101000110001101001101100012212112121121211212222111121122221221122221211121122112121112212211212211111111111111111111", "positions_angstrom": [[3.617, 1.126, 7.498], [1.364, 7.562, 11.368], [8.11, 0.422, 11.951], [8.546, 1.079, 10.464], [2.63, 7.328, 5.671], [3.895, 5.944, 11.923], [1.615, 1.294, 10.933], [6.095, 4.151, 5.908], [4.346, 5.892, 13.496], [1.507, 3.139, 6.294], [9.418, 0.23, 6.125], [1.753, 8.313, 9.993], [2.141, 4.634, 6.055], [0.182, 6.115, 6.117], [6.044, 2.861, 10.276], [10.441, 2.784, 5.962], [6.279, 2.517, 6.098], [1.749, 6.162, 6.447], [7.219, 9.412, 6.977], [8.988, 1.961, 8.048], [2.794, 7.148, 12.004], [9.421, 0.752, 12.826], [2.459, 2.173, 5.397], [8.832, 9.543, 7.078], [3.224, 4.718, 11.227], [4.32, 9.233, 10.644], [10.385, 4.3, 15.641], [8.357, 6.519, 11.132], [9.32, 8.074, 6.681], [2.61, 7.685, 8.767], [4.846, 8.746, 6.438], [6.202, 2.205, 7.697], [6.778, 5.261, 6.899], [0.728, 7.988, 14.15], [9.443, 6.507, 7.053], [0.499, 0.892, 9.806], [7.226, 1.77, 12.304], [1.699, 2.822, 7.889], [9.465, 6.393, 8.685], [7.808, 2.2, 5.647], [9.438, 5.52, 15.038], [5.272, 6.805, 11.278], [3.26, 8.761, 6.214], [0.544, 6.232, 10.892], [5.09, 1.649, 5.382], [9.194, 1.832, 6.423], [2.858, 1.794, 10.017], [3.935, 10.237, 11.91], [9.324, 9.931, 8.576], [9.732, 4.23, 10.528], [3.969, 6.852, 9.08], [2.619, 8.9, 7.692], [6.53, 4.688, 8.398], [0.594, 8.344, 12.541], [5.817, 2.369, 11.799], [3.077, 2.262, 8.525], [6.088, 8.315, 7.344], [6.265, 6.781, 6.854], [9.478, 5.829, 10.266], [0.989, 2.538, 11.741], [3.602, 1.123, 5.867], [2.334, 0.116, 11.796], [8.343, 5.433, 6.554], [1.749, 6.509, 8.055], [7.459, 9.496, 12.071], [10.424, 6.546, 14.248], [5.746, 3.326, 8.775], [9.504, 0.888, 9.192], [4.914, 7.845, 10.049], [5.972, 8.356, 8.977], [3.092, 10.142, 5.364], [4.138, 3.494, 8.625], [2.374, 3.086, 15.592], [0.779, 7.923, 21.616], [0.827, 9.674, 23.571], [9.325, 8.043, 19.08], [2.193, 9.673, 22.096], [7.277, 1.104, 14.798], [10.227, 1.534, 15.589], [7.442, 2.666, 22.115], [0.781, 7.908, 19.45], [6.031, 0.921, 21.626], [6.271, 4.379, 19.411], [4.846, 1.457, 16.122], [10.034, 4.417, 23.207], [2.168, 6.347, 19.904], [8.886, 9.67, 23.636], [8.583, 6.206, 18.246], [5.383, 4.287, 15.76], [8.553, 4.416, 21.828], [7.379, 6.179, 20.007], [7.442, 6.167, 22.114], [3.629, 9.671, 23.631], [8.888, 6.17, 23.636], [2.193, 2.672, 22.094], [4.351, 8.438, 18.742], [5.969, 7.786, 19.508], [10.412, 5.762, 18.88], [8.237, 4.838, 14.187], [7.445, 9.668, 22.11], [1.854, 9.552, 20.009], [4.989, 5.974, 19.066], [6.072, 2.666, 23.587], [6.026, 4.416, 21.628], [2.192, 6.173, 22.096], [3.308, 7.923, 21.812], [1.82, 1.123, 17.185], [8.557, 7.918, 21.823], [10.032, 7.919, 23.206], [1.412, 4.498, 19.301], [5.065, 2.989, 18.502], [6.028, 7.912, 21.628], [8.887, 2.666, 23.64], [10.034, 0.92, 23.205], [6.073, 6.165, 23.587], [3.449, 6.858, 17.936], [0.777, 4.422, 21.615], [5.793, 1.112, 19.497], [1.706, 8.006, 17.678], [6.494, 7.059, 14.1], [0.829, 2.672, 23.572], [4.084, 3.315, 16.772], [3.922, 0.71, 19.147], [4.775, 4.42, 23.208], [6.072, 9.669, 23.577], [8.448, 9.65, 18.203], [10.868, 3.17, 18.03], [3.31, 0.92, 21.81], [10.313, 10.264, 18.244], [4.775, 7.919, 23.208], [7.155, 7.819, 17.849], [7.031, 9.738, 19.863], [1.96, 0.862, 19.162], [3.306, 4.425, 21.812], [0.828, 6.17, 23.573], [6.199, 4.959, 14.122], [0.781, 0.926, 21.614], [4.777, 0.919, 23.207], [8.746, 6.448, 16.204], [2.08, 2.699, 19.981], [8.559, 0.919, 21.82], [4.247, 7.789, 14.433], [3.63, 2.672, 23.623], [3.63, 6.173, 23.628], [4.359, 6.966, 16.238], [0.748, 2.753, 16.317], [7.59, 4.541, 18.008], [6.264, 0.358, 15.986], [2.262, 7.846, 14.634], [1.337, 4.322, 10.97], [7.241, 7.596, 12.213], [4.748, 1.152, 11.895], [10.584, 9.179, 15.03], [5.637, 3.666, 12.752], [1.011, 9.715, 16.692], [4.251, 9.4, 13.231], [2.814, 4.713, 17.819], [9.224, 0.112, 14.668], [7.081, 2.597, 20.052], [5.577, 9.248, 15.541], [8.113, 9.634, 16.187], [7.201, 7.846, 15.823], [6.846, 0.654, 17.765], [9.486, 2.62, 11.727]]}, "run_times": ["melt and quench of 2 cells with the learned potential PET-MAD, 64 runs (164 atoms): 1,999 to 5,488 s each on 4 vCPUs (AMD EPYC, Intel Xeon).", "r²SCAN relaxation, 128 runs (164 atoms): 104 to 896 s each on 16 vCPUs (AMD EPYC, Intel Xeon).", "HSE06 single point, 4 runs (164 atoms): 408 to 715 s each on 16 vCPUs (AMD EPYC, Intel Xeon)."]}